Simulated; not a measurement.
{"formula": "NaNd3GeS7", "space_group": "P6_3", "property": "band gap under pressure", "method": {"name": "r²SCAN, from cells of slightly less and more volume with the shape and atoms relaxed, at 0 K", "program": "our DFT code", "known_error": "In our tests of r²SCAN on nine mostly stiff crystals without moments, the gap's dE/d ln V was on average 1.0 eV from the measured one and its dE/dP 7 meV per GPa, though a soft crystal's error per GPa can be many times that; none of those tests used our PAW files with 4f in the core."}, "notes": ["With 4f held in the core, the band edges are those of the other electrons, and the real crystal may have a 4f level between them.", "The remaining notes are on the crystal's structure and ground state.", "Nd is calculated as trivalent, with its 4f electrons held in the core, so their moment and levels are left out. Its PAW file is pslibrary's, regenerated with an added f projector that was set by agreement with VASP.", "The gap in r²SCAN is usually too narrow, but the 4f levels that are left out, above all Pr's and Tb's, can really lie inside a wide gap, and make the real one narrower still."], "caution": "Some of these results are doubtful; see the notes after them.", "structure": {"cell": {"a": 10.282, "c": 5.846}, "sites": [["Na", "2a", 0, 0, 0], ["Nd", "6c", 0.127, 0.3603, 0.2702], ["Ge", "2b", "1/3", "2/3", 0.8542], ["S", "2b", "1/3", "2/3", 0.4806], ["S", "6c", 0.0915, 0.2576, 0.7482], ["S", "6c", 0.1075, 0.5874, 0.0082]], "relaxed_in": "r²SCAN", "starting_structure": "a calculated one from the Materials Project"}, "values": {"gap_slope_with_pressure_meV_per_GPa": -20.6, "gap_slope_with_log_volume_eV": 1.39, "least_direct_gap_slope_with_log_volume_eV": 0.88, "hydrostatic_bulk_modulus_GPa": 67.4}, "ground_state": {"method": "r²SCAN", "program": "our DFT code", "energy_above_hull_meV_per_atom": 3, "band_gap_eV": 2.36, "magnetic_order_without_4f_moments": "none"}, "notes_on_the_results": {"notes": ["With 2% less and more volume (steps of 0.02 in ln V), and the shape and atoms relaxed, the pressure changes by +1.41 and −1.29 GPa, which is a bulk modulus of 67.4 GPa. Each 1% of volume changes a by 0.34% and c by 0.33%.", "The r²SCAN gap changes by −27 meV when squeezed and by +28 meV when stretched, so dE/d ln V is 1.39 eV and dE/dP is −20.6 meV per GPa.", "The least direct gap changes by −17 meV when squeezed and by +18 meV when stretched, so its dE/d ln V is 0.88 eV and its dE/dP is −13.0 meV per GPa.", "A slope of under 1 eV in the volume is within the method's error, so even its sign is unsure."]}, "run_times": {"this_property": ["Our DFT code, r²SCAN relaxation in a fixed cell, 7 runs (24 atoms, 112 k-points): from 32 s (3 steps) to 64 s (5 steps) on 16 vCPUs, summing to 5.3 min.", "Our DFT code, r²SCAN single point with band energies, 3 runs (24 atoms, 36 k-points, bands at 35 k-points): 19 to 22 s each on 16 vCPUs (AMD EPYC), summing to 63 s.", "Together these used 1.7 vCPU-hours."]}}